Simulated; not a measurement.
{"material": "amorphous Si₄₈Al₂₉La₂₃ oxide", "family": "optical oxide films and glasses", "design": {"base": "Si", "second": "Al", "second_percent": 29, "third": "La", "third_percent": 23, "fourth": null, "fourth_percent": 0}, "nominal_atomic_percent": {"Al": 10.58, "La": 8.39, "O": 63.5, "Si": 17.52}, "method": "One cell of this glass, which learned potentials quenched from the melt and DFT then relaxed. One cell's values scatter about the glass's. Springs kept the hot anions from pairing. So fast a quench leaves more disorder than a real glass has, and the composition may really crystallise or unmix. VASP then calculated the cells in r²SCAN+rVV10 at one k-point, without spin. A cell counts as relaxed if no force is over 0.15 eV/Å. A learned potential proposes how the ions follow a strain or a field, and directions in which it slides are pinned. That can leave one cell's modulus a fifth too high. The moduli are Voigt's averages, an upper bound. Neighbours are counted within 1.32 times the cation's usual distance to its three nearest anions, and their means are over the cations. The mean bond length averages each kind of bond's median. The formation energy is from the elements' crystals and molecules, whose runs had their own cutoff and k-meshes, with no correction. The electrons' responses are plain r²SCAN's. The spectrum is of independent electrons on a finer mesh, with the empty bands raised by HSE06's shift. Tauc's line is fitted where α is 30,000 to 200,000 per cm, and no gap is given where it ends well below the cells' lowest transitions. The index is at 633 nm, from ε∞ in a finite field, with that spectrum's dispersion.", "check_against_measurements": {"summary": "Against measurements on dense films and bulk glasses of oxides and oxynitrides, this method's mean error, and its root-mean-square error in a change, were: density 1% low and 5% (45 cases); Young's modulus 18% low and 21% (29 cases); index 1% high and 3% (34 cases); dielectric constant κ 3% low and 37% (76 cases); Tauc gap 13% low and 23% (31 cases, and 1 with no value). Over amorphous materials of all sorts, they were 1% high and 2% for 50 bond lengths, and 1% high and 13% for 53 coordination numbers. No formation energy or thermal conductivity was compared.", "properties": {"density": {"bar": "met", "least_change_taken_as_resolved": "12%"}, "Young's modulus": {"bar": "missed, with an error in a change of 21% (23% among films), against a bar of 11% and 64% for predicting no change", "least_change_taken_as_resolved": "26%"}, "refractive index": {"bar": "missed, with an error in a change of 4.1% among films, against a bar of 3.5% and 19% for predicting no change", "least_change_taken_as_resolved": "7%"}, "dielectric constant κ": {"bar": "missed, with an error in a change of 37% (45% among films), against a bar of 15% and 90% for predicting no change", "least_change_taken_as_resolved": "57%"}, "Tauc gap": {"bar": "missed, with an error in a change of 23%, against a bar of 9% and 39% for predicting no change", "least_change_taken_as_resolved": "26%"}, "mean bond length": {"bar": "missed, with an error in a change of 2.7% among films, against a bar of 2% and 22% for predicting no change", "least_change_taken_as_resolved": "4%"}, "mean coordination number": {"bar": "missed, with an error in a change of 13% (15% among films), against a bar of 10% and 69% for predicting no change", "least_change_taken_as_resolved": "17%"}}}, "atoms_in_the_cell": {"Al": 10, "La": 8, "O": 61, "Si": 17}, "density_g_per_cm3": 3.59, "youngs_modulus_gpa": 65.23, "mean_coordination": 4.743, "mean_bond_length_angstrom": 1.96, "formation_energy_ev_per_atom": -3.239, "bulk_modulus_gpa": 63.165, "shear_modulus_gpa": 24.562, "failures": [], "structure_from_the_learned_potential": {"cubic_cell_side_angstrom": 10.964, "positions_angstrom": {"Al": [[10.05, 0.412, 4.906], [0.37, 5.397, 4.056], [4.645, 0.181, 0.642], [2.222, 0.432, 4.762], [1.006, 5.823, 6.979], [9.02, 10.834, 7.856], [9.788, 7.835, 8.726], [4.302, 5.001, 8.339], [7.823, 2.051, 5.616], [0.487, 7.842, 0.612]], "La": [[3.437, 8.717, 9.634], [9.419, 7.84, 5.711], [10.06, 3.099, 9.449], [9.809, 10.548, 10.919], [9.289, 2.567, 2.41], [5.684, 5.236, 2.114], [2.562, 2.982, 1.963], [4.271, 3.422, 5.293]], "O": [[2.115, 7.261, 0.283], [10.564, 6.551, 1.377], [8.856, 9.892, 4.716], [9.736, 4.066, 0.62], [8.394, 1.484, 0.493], [3.419, 3.553, 7.667], [8.884, 0.888, 6.417], [5.082, 7.576, 6.106], [3.843, 0.592, 5.42], [9.921, 0.819, 9.018], [0.634, 6.885, 5.428], [0.961, 4.425, 8.177], [5.482, 4.471, 9.46], [1.176, 2.251, 6.9], [7.24, 9.896, 2.597], [0.505, 9.426, 1.384], [5.828, 1.314, 1.164], [6.244, 10.362, 5.036], [7.365, 6.222, 5.382], [6.499, 1.682, 9.554], [3.135, 1.125, 0.507], [10.388, 0.209, 3.021], [1.714, 10.481, 9.923], [0.484, 8.772, 3.804], [10.359, 2.275, 4.742], [6.881, 3.581, 0.432], [5.394, 0.091, 7.514], [10.568, 8.354, 10.171], [5.007, 10.608, 9.955], [6.075, 1.884, 5.837], [7.036, 6.034, 10.882], [1.655, 6.384, 3.278], [8.122, 7.488, 9.032], [0.69, 10.958, 5.453], [0.292, 4.25, 2.633], [3.569, 5.004, 1.01], [3.144, 5.825, 9.424], [1.852, 2.244, 9.415], [4.865, 9.599, 1.402], [6.074, 7.452, 2.424], [2.034, 2.274, 4.451], [0.489, 1.459, 0.451], [8.178, 4.199, 9.141], [2.775, 6.289, 6.801], [5.362, 5.123, 6.902], [5.078, 5.46, 4.423], [4.361, 3.268, 3.056], [8.173, 3.725, 5.745], [7.942, 1.184, 3.996], [2.102, 10.802, 3.107], [3.15, 8.839, 7.45], [0.903, 4.402, 5.456], [2.888, 8.24, 4.899], [5.467, 7.695, 9.548], [10.547, 6.67, 7.663], [7.226, 8.666, 0.348], [7.575, 10.445, 8.803], [1.213, 4.778, 0.168], [9.614, 5.652, 4.424], [7.699, 4.309, 3.258], [9.656, 9.22, 7.56]], "Si": [[6.939, 4.606, 10.055], [0.665, 10.118, 2.842], [1.779, 0.978, 10.511], [6.87, 1.97, 0.158], [0.786, 2.757, 5.402], [3.464, 7.739, 6.367], [5.729, 6.154, 5.716], [1.93, 3.122, 8.065], [5.345, 0.403, 5.948], [6.145, 0.193, 8.944], [7.517, 10.536, 4.035], [6.279, 8.854, 1.715], [2.591, 5.726, 10.927], [10.891, 5.015, 1.178], [1.55, 7.636, 4.276], [8.184, 4.914, 4.67], [6.946, 7.527, 10.119]]}}, "structure_relaxed_by_dft": {"cubic_cell_side_angstrom": 10.945, "positions_angstrom": {"Al": [[10.022, 0.424, 4.903], [0.407, 5.387, 4.048], [4.582, 0.166, 0.66], [2.228, 0.427, 4.719], [1.031, 5.795, 6.945], [8.989, 10.796, 7.849], [9.763, 7.803, 8.673], [4.324, 4.968, 8.355], [7.806, 2.066, 5.634], [0.467, 7.839, 0.59]], "La": [[3.398, 8.714, 9.556], [9.465, 7.837, 5.64], [10.057, 3.05, 9.454], [9.643, 10.461, 10.932], [9.286, 2.551, 2.407], [5.704, 5.249, 2.143], [2.576, 3.003, 1.927], [4.249, 3.435, 5.289]], "O": [[2.097, 7.27, 0.254], [10.543, 6.55, 1.383], [8.832, 9.888, 4.699], [9.717, 4.058, 0.622], [8.327, 1.444, 0.54], [3.432, 3.53, 7.693], [8.861, 0.887, 6.424], [5.103, 7.584, 6.106], [3.826, 0.608, 5.409], [9.876, 0.77, 9.042], [0.68, 6.855, 5.377], [0.952, 4.398, 8.147], [5.483, 4.446, 9.49], [1.226, 2.225, 6.865], [7.247, 9.935, 2.557], [0.438, 9.412, 1.37], [5.743, 1.328, 1.176], [6.211, 10.362, 4.999], [7.388, 6.225, 5.39], [6.466, 1.678, 9.556], [3.074, 1.112, 0.523], [10.346, 0.219, 3.011], [1.715, 10.43, 9.918], [0.487, 8.747, 3.781], [10.336, 2.284, 4.749], [6.881, 3.576, 0.47], [5.386, 0.082, 7.499], [10.511, 8.319, 10.136], [4.965, 10.589, 9.95], [6.057, 1.897, 5.836], [7.04, 6.037, 10.881], [1.69, 6.36, 3.233], [8.1, 7.467, 8.999], [0.692, 0.0, 5.407], [0.302, 4.239, 2.63], [3.59, 5.04, 1.0], [3.135, 5.809, 9.387], [1.811, 2.218, 9.409], [4.853, 9.572, 1.418], [6.139, 7.462, 2.453], [2.033, 2.264, 4.394], [0.42, 1.441, 0.45], [8.182, 4.179, 9.153], [2.79, 6.278, 6.751], [5.379, 5.128, 6.927], [5.098, 5.458, 4.445], [4.343, 3.313, 3.062], [8.184, 3.732, 5.795], [7.93, 1.206, 4.013], [2.094, 10.765, 3.068], [3.119, 8.847, 7.377], [0.951, 4.387, 5.442], [2.929, 8.222, 4.834], [5.447, 7.683, 9.539], [10.567, 6.671, 7.612], [7.226, 8.677, 0.332], [7.546, 10.412, 8.815], [1.219, 4.776, 0.173], [9.634, 5.626, 4.434], [7.702, 4.29, 3.293], [9.619, 9.19, 7.52]], "Si": [[6.947, 4.596, 10.07], [0.64, 10.107, 2.822], [1.717, 0.949, 10.507], [6.817, 1.964, 0.188], [0.806, 2.741, 5.378], [3.474, 7.731, 6.32], [5.754, 6.156, 5.739], [1.932, 3.098, 8.059], [5.327, 0.415, 5.935], [6.112, 0.187, 8.943], [7.498, 10.544, 4.017], [6.287, 8.858, 1.715], [2.59, 5.733, 10.897], [10.872, 5.01, 1.183], [1.585, 7.621, 4.222], [8.202, 4.905, 4.7], [6.934, 7.518, 10.095]]}}, "run_times": ["melt and quench on the learned potential PET-MAD-S 1.6 (with VASP's single points, to correct its pressure), 6 runs (96 to 104 atoms): 6,882 to 8,998 s each on 4 vCPUs (AMD EPYC).", "r²SCAN+rVV10 relaxation in VASP, 6 runs (96 to 104 atoms): 600 to 1,935 s each on 16 vCPUs (AMD EPYC).", "r²SCAN response to a field in VASP, 4 runs (96 to 104 atoms): 1,984 to 3,227 s each on 16 vCPUs (AMD EPYC).", "r²SCAN response to a field in VASP (again, by damped steps, as the Born charges had missed their sum rule), 3 runs (96 to 104 atoms): 1,606 to 3,472 s each on 16 vCPUs (AMD EPYC).", "r²SCAN+rVV10 force constants in VASP, 4 runs (96 to 104 atoms): 633 to 1,105 s each on 16 vCPUs (AMD EPYC, Intel Xeon).", "r²SCAN+rVV10 elastic constants in VASP, 6 runs (96 to 104 atoms): 1,055 to 2,064 s each on 16 vCPUs (AMD EPYC).", "HSE06 levels in VASP, 4 runs (96 to 104 atoms): 189 to 266 s each on 16 vCPUs (AMD EPYC).", "r²SCAN optical spectrum in VASP, 4 runs (96 to 104 atoms): 716 to 1,242 s each on 16 vCPUs (AMD EPYC)."]}